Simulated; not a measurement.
{"formula": "V2RuSi", "space_group": "Ama2", "property": "optical response and colour of a metal", "method": {"name": "r²SCAN", "program": "dft", "known_error": "In our tests on 21 metals, its reflectance near 633 nm missed the measured one by 4 percentage points in the median, but by 19 to 28 in copper, TiN and AuAl₂, and in an earlier test by 38 in VN."}, "notes": ["The spectrum is that of independent particles, without local fields or spin–orbit coupling. The free electrons' damping isn't calculated, but taken as 0.1 eV. The transitions between bands are smeared by 0.1 eV, and their lifetimes, which would smooth peaks and dips, are left out.", "A reflectance is a flat surface's at normal incidence, and the colour is that of its mirror reflection in daylight. They and ε are means over polarisations. The film is free-standing and has that mean ε, and the sunlight is AM1.5G. The sphere is far smaller than the wavelength, and a value for a range is a mean over photon energy.", "The lowest plasmon is taken as the first energy at which ε₁ rises through zero with an ε₂ under 2, or under 5 if that zero is sharp. The strongest peak of energy loss can lie far higher. Over 8 eV ε₁ often grazes zero, so the plasmon can be many eV wide, and another zero could have counted. Its energy hasn't been tested against measurement."], "structure": {"cell": {"a": 4.597, "b": 6.676, "c": 6.642}, "sites": [["V", "4a", 0, 0, 0], ["V", "4b", 0.25, 0.117, 0.3747], ["Ru", "4b", 0.25, 0.3679, 0.123], ["Si", "4b", 0.25, 0.25, 0.7454]], "relaxed_in": "r²SCAN", "starting_structure": "a guess, made by putting other elements into another crystal's structure, and relaxing or resizing it with learned potentials"}, "values": {"unscreened_plasma_energy_of_free_electrons_eV": 4.46, "polarisation_of_plasmon_and_onset": "none, as they are those of the mean ε", "lowest_plasmon_eV": 21.51, "interband_onset_eV": null, "reflectance_percent": {"450 nm": 58, "550 nm": 60, "633 nm": 60, "650 nm": 61}, "permittivity_at_633_nm": {"ε1": 1.9, "ε2": 33}, "interband_ε2": {"0.5 eV": 52, "0.75 eV": 43, "1 eV": 45, "1.25 eV": 41, "1.5 eV": 39, "2 eV": 32, "3 eV": 24, "5 eV": 10}, "colour_CIELAB": {"L*": 82, "a*": 0, "b*": 2, "C*": 2}, "sunlight_absorbed_by_an_opaque_piece_percent": 38, "daylight_through_a_10_nm_film_percent": 14, "width_of_hyperbolic_range_eV": 0.0, "absorption_of_a_small_sphere_in_water_um2_per_um3": {"400 to 700 nm": 9.5, "700 to 1350 nm": 3.4}, "mean_interband_ε2_from_800_to_2500_nm": 43}, "ground_state": {"method": "r²SCAN", "program": "dft", "energy_above_hull_meV_per_atom": 12, "magnetic_order": "none"}, "notes_on_the_results": {"notes": ["The free electrons' plasma energy is 4.46 eV (4.4 along a, 4.5 along b and 4.5 along c). The mean ε₁ first rises through zero at 0.71 eV, but with an ε₂ of 47 that is too damped to count as a plasmon. The lowest zero that is sharp, or has little loss, is the plasmon at 21.51 eV.", "The mean ε₂ of the transitions between bands is already over 1 at 0.3 eV, the lowest energy that is looked at, so no onset is given. A clear window, in which it stays under 1 just above the plasmon, is looked for only where the plasmon lies under 5 eV.", "At 633 nm, by axis, ε is −3.5 + 37i along a, 3.3 + 28i along b and 5.9 + 33i along c. Depending on the polarisation, it reflects 65% along a, 57% along b and 59% along c, a contrast of 8 points.", "The absorption of a small sphere of it in water has no strong, clear peak between 0.5 and 5 eV, but rises to 52 μm² per μm³ by 5 eV. The sphere's plasmon needs ε₁ near −3.5 and a small ε₂.", "From 1.84 eV to 3.04 eV, ε₁ is negative for one polarisation and positive for another, and that is the widest of several such stretches. But to count as hyperbolic it has to be larger in size than ε₂ in both, and no such range is 0.05 eV wide. Within that stretch it comes nearest at 2.20 eV, where ε is −6.3 + 31i along a, 5.2 + 26i along b and 1.0 + 31i along c."]}, "run_times": {"this_property": ["r²SCAN single point with independent-particle optics (8 atoms, 600 k-points, 150-point k-mesh for the optics, 112 bands, k·p interpolation between the k-points): 83 s on 4 vCPUs (AMD EPYC)."]}}